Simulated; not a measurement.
{"formula": "AgMgF3", "space_group": "R-3c", "property": "elastic stiffness", "method": {"name": "r²SCAN, from the stresses under small strains with the atoms relaxed, at 0 K", "program": "dft", "known_error": "In our tests of r²SCAN on semiconductors and insulators without moments, the bulk modulus was typically 6% from the measured one (167 crystals), and the shear modulus 4%, mostly too high (57)."}, "notes": ["The remaining notes are on the crystal's structure and ground state.", "r²SCAN puts Cu's and Ag's filled d levels too high, so such a compound's gap is typically 1 to 2 eV too narrow, and can close."], "caution": "Some of these results are doubtful; see the notes after them.", "structure": {"cell": {"a": 5.527, "c": 13.507}, "sites": [["Ag", "6a", 0, 0, 0.25], ["Mg", "6b", 0, 0, 0], ["F", "18e", 0.4398, 0, 0.25]], "relaxed_in": "r²SCAN", "starting_structure": "a calculated one from the Materials Project"}, "values": {"bulk_modulus_GPa": null, "shear_modulus_GPa": null, "young_modulus_GPa": null, "poisson_ratio": null, "elastically_stable": null, "elastic_constants_GPa": null, "density_g_per_cm3": 5.27}, "ground_state": {"method": "r²SCAN", "program": "dft", "energy_above_hull_meV_per_atom": 0, "magnetic_order": "none"}, "notes_on_the_results": {"notes": ["A strain of about 1% moves atoms by up to 0.25 Å, too far for the stresses to be taken as linear in it, so there are no reliable elastic constants. The crystal is very soft along that motion, or unstable. Atoms of the site F move furthest, one of them roughly along [21−1], under the strain ε₃ = +1%, ε₄ = +0.7%, ε₅ = −1.3% (x along a and y in the plane of a and b).", "A linear fit to the stresses all the same gives, in GPa, C₁₁ = 115, C₁₂ = 108, C₁₃ = 62.6, C₃₃ = 133, C₄₄ = 0.2, C₁₄ = 29.3 (atoms relaxed under strains of about 1%, x along a and y in the plane of a and b). By those the crystal would be mechanically unstable. These numbers may be far off, and don't count as results.", "The remaining notes are on the crystal's structure and ground state.", "Learned potentials relaxed some other structures of this formula and put them higher, and DFT didn't calculate them, so one may still be lower."]}, "run_times": {"this_property": ["r²SCAN relaxation in a fixed cell for the elastic constants, 4 runs (10 atoms, 196 k-points): from 24 s to 39 s (both of those: 9 steps) on 4 vCPUs (Intel Xeon 6975P-C), summing to 2.0 min."]}}